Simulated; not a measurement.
{"formula": "C7H3NO4Pb", "space_group": "P2_1/c", "property": "surface energy and band edges", "of": {"face": "(1 0 0)", "termination": "half a plane of H, with H at 0.44 Å beneath it as cut"}, "method": {"name": "r²SCAN+rVV10 on a slab, with HSE06 for the band edges that are marked so", "program": "dft", "known_error": "In our tests on ten faces, ionisation energies were on average 0.4 eV off in HSE06 and 0.8 in r²SCAN, and up to 1.1 and 1.7 too low (MgO), and seven faces' affinities 0.3 and 0.4 eV off on average, and up to 0.9 and 1.2; the surface energy is untested."}, "notes": ["Layers, chains or molecules can stay where the learned potential left them, with forces under the limit, so the outer atoms' moves are unsure.", "The cut leaves half of one plane on each side, and a face that ends in a whole plane can have very different values.", "The cut breaks no bond between nearest neighbours.", "The slab is bare and stoichiometric. A learned potential (PET-OMat) chose its cut and starting positions, from which r²SCAN+rVV10 relaxed it, with its middle held. A reconstruction may have been missed.", "The remaining notes are on the crystal's structure and ground state.", "The gap in r²SCAN+rVV10 is typically 20 to 30% too narrow, by our tests."], "structure": {"cell": {"a": 11.535, "b": 4.436, "c": 14.106, "beta": 89.76}, "sites": [["Pb", "4e", 0.1066, 0.0257, 0.3588], ["C", "4e", 0.1123, 0.1556, 0.1237], ["C", "4e", 0.2223, 0.5241, 0.6326], ["C", "4e", 0.2716, 0.0666, 0.9603], ["C", "4e", 0.2986, 0.5583, 0.5565], ["C", "4e", 0.3398, 0.6975, 0.2312], ["C", "4e", 0.4002, 0.7204, 0.571], ["C", "4e", 0.4213, 0.6563, 0.1595], ["O", "4e", 0.0349, 0.1086, 0.1869], ["O", "4e", 0.1015, 0.1579, 0.5582], ["O", "4e", 0.1923, 0.5665, 0.4136], ["O", "4e", 0.3254, 0.21, 0.4303], ["N", "4e", 0.2426, 0.6451, 0.718], ["H", "4e", 0.3518, 0.6008, 0.301], ["H", "4e", 0.462, 0.7479, 0.014], ["H", "4e", 0.5002, 0.5316, 0.1727]], "relaxed_in": "r²SCAN+rVV10", "starting_structure": "a measured one from the Crystallography Open Database", "slab": {"atoms": 192, "thickness_A": 34.6, "surface_cell": {"a": 4.44, "b": 14.11, "gamma": 90.0}}}, "values": {"surface_energy_J_per_m2": 0.13, "cleavage_energy_meV_per_A2": 16.7, "ionisation_energy_eV": 5.45, "electron_affinity_eV": 2.36, "ionisation_energy_hse06_eV": 6.03, "electron_affinity_hse06_eV": 1.94, "gap_at_face_eV": 3.09, "tensile_surface_stress_averaged_over_directions_N_per_m": -0.1, "outer_atoms_move_out_from_slab_middle_A": {"H": -0.1}}, "ground_state": {"method": "r²SCAN+rVV10", "program": "dft", "energy_above_hull_meV_per_atom": 205, "magnetic_order": "none"}, "notes_on_the_results": {"notes": ["The values leave out spin–orbit coupling, which takes the crystal's gap from 3.09 to 3.07 eV, and can move both band edges."]}, "run_times": {"this_property": ["The learned potential PET-OMat, first guess at the structure, which DFT may not use (64 atoms): 20 s on 4 vCPUs (Intel Xeon).", "The learned potential PET-OMat, screening and relaxations of candidate slabs, 5 runs: from 9 s (at most 128 atoms) to 15 min (at most 200 atoms, 6 faces) on 16 vCPUs (AMD EPYC), summing to 41 min.", "r²SCAN+rVV10 relaxation in a fixed cell, 6 runs (cell with vacuum): from 85 s (128 atoms, 4 k-points, 11 steps) to 2.9 min (320 atoms, 4 k-points, 8 steps) on 16 vCPUs, summing to 12 min.", "r²SCAN+rVV10 single point, 12 runs: from 13 s (64 atoms, 30 k-points) to 3.1 min (192 atoms, 4 k-points, cell with vacuum) on 16 vCPUs, summing to 11 min.", "r²SCAN+rVV10 single point with band energies, 5 runs: from 5 s (64 atoms, 10 k-points, bands at 1 k-point) to 6.8 min (192 atoms, 10 k-points, bands at 21 k-points, cell with vacuum) on 16 vCPUs, summing to 15 min.", "HSE06 single point with band energies (64 atoms, 10 k-points, bands at 2 k-points): 27 s on 32 vCPUs (Intel Xeon).", "HSE06 single point, 3 runs (cell with vacuum): from 70 s (128 atoms, 3 k-points) to 2.9 min (192 atoms, 2 k-points) on 16 vCPUs (AMD EPYC), summing to 6.0 min.", "Together these used 23 vCPU-hours.", "These runs were for 3 cuts of its faces together."]}}